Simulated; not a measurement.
{"formula": "Sb2Se3", "space_group": "Pnma", "property": "point defect", "of": {"defect": "Al on Sb's site", "site_is_one_of": [["Sb", "4c", 0.0339, 0.25, 0.2383], ["Sb", "4c", 0.2453, 0.25, 0.442]]}, "method": {"name": "HSE06 supercell at one k-point, with the atoms held where r²SCAN+rVV10 left them after a search in PBEsol, and corrected for its size", "program": "VASP 6.6.1, with our DFT code for the band gap and the permittivities, and pydefect 0.10.1 for the correction", "known_error": "This sort of defect wasn't checked systematically, but donors' levels deeper than 0.1 eV were 0.3 eV from measured ones on average, and anion vacancies' 0.5 eV; it binds localised holes less deeply than our study in r²SCAN, by up to 2 eV in the widest gaps."}, "notes": ["Charges from 0 to −2 were calculated, in a supercell of 60 atoms whose images lie 11.5 Å apart. There, at one mean-value k-point, away from Γ, VASP relaxed eleven defect structures with PBEsol, and then, with r²SCAN+rVV10, the best at each charge that the defect held. A relaxation stops, often at its first step in the second functional, once it is predicted to gain under 4 meV more in the first or 8 meV in the second, and that gain is counted. One that runs out of steps may have up to 50 meV left. The size correction (after Kumagai and Oba) uses a static permittivity of 11.5 to 16.3 by axis.", "Only the nearest neighbours are listed, so longer bonds may be left out.", "The remaining notes are on the crystal's structure and ground state.", "A crystal with this formula and space group has been made, but this one began from another, predicted structure, and needn't have the same arrangement of atoms.", "Without spin–orbit coupling, a narrow gap in r²SCAN+rVV10 of a compound of Sb, Te, Hg or Tl can be too wide as well as too narrow."], "caution": "Some of these results are doubtful; see the notes after them.", "values": {"host_band_gap_eV": 0.89, "stable_charges": [0], "further_charges_may_be_stable": true, "transition_levels": []}, "structure": {"cell": {"a": 12.557, "b": 3.818, "c": 12.446}, "sites": [["Sb", "4c", 0.0339, 0.25, 0.2383], ["Sb", "4c", 0.2453, 0.25, 0.442], ["Se", "4c", 0.1109, 0.25, 0.961], ["Se", "4c", 0.2403, 0.25, 0.2336], ["Se", "4c", 0.485, 0.25, 0.8837]], "relaxed_in": "r²SCAN+rVV10", "starting_structure": "a calculated one from the Alexandria database"}, "ground_state": {"method": "r²SCAN+rVV10", "program": "our DFT code", "energy_above_hull_meV_per_atom": 67, "magnetic_order": "none"}, "notes_on_the_results": {"notes": ["The perfect crystal gains by a distortion that a defect or a carrier set off in another calculation, so it is probably unstable at 0 K, and these numbers are for the undistorted form.", "VASP then ran HSE06 on four of the defect's structures and on the perfect cell, with the atoms held. Those are the states that were stable in r²SCAN or might become so, and the hybrid hasn't tested any other charge. The valence-band top is the perfect cell's highest level, moved by r²SCAN's step from its k-point to the true top, and the gap of 0.9 eV is HSE06's by our DFT code. These values leave out spin–orbit coupling, which narrows the ground state's gap by 0.07 eV.", "The defect is neutral at every Fermi level, with no level found in the gap. No positive state was found to be stable in the gap. No negative state was found to be stable in the gap (though the crossing (0/−1) lies only 0.11 eV inside the conduction band).", "Counting from the valence-band top, the study from r²SCAN+rVV10's energies, in the same gap, has (0/−1) at 0.86 eV; (−1/−2) at 0.86 eV. That study's energy at a charge of −1 isn't plain r²SCAN's, whose self-interaction tends to spread a carrier. The trapped hole's energy is taken from its orbital, as calculated in the same structure without that carrier.", "At a charge of 0, it has 4 Se at 2.38 to 2.55 Å, where Sb had 3 Se at 2.59 to 2.64 Å, and lies 0.9 Å off the site, and 2 Se atoms have moved 0.8 to 0.9 Å towards the defect's site.", "With self-interaction taken out, the study in r²SCAN traps a hole 0.86 eV from the valence-band top, at a charge of −1. Methods can differ by half an eV or more on such a carrier, even on one structure.", "It didn't settle on every site, so a lower one may have been missed. No run was made at a positive charge, since the search stops where PBEsol shows no level of the defect's own for more holes, so such a state isn't ruled out.", "The remaining notes are on the crystal's structure and ground state.", "The crystal lies 67 meV per atom above another structure of this formula, a measured one (COD 1537807) in space group Pnma too but with its atoms arranged differently."]}, "run_times": {"this_property": ["Our DFT code, r²SCAN single point (20 atoms, 20 k-points): 20 s on 4 vCPUs (AMD EPYC).", "Our DFT code, r²SCAN single point (20 atoms, 90 k-points): 13 s on 16 vCPUs (AMD EPYC).", "Our DFT code, r²SCAN single point with band energies (20 atoms, 40 k-points, bands at 74 k-points): 32 s on 16 vCPUs (AMD EPYC).", "Our DFT code, r²SCAN single point with band energies, 2 runs (20 atoms, bands at 4 k-points): 17 s (32 k-points) and 30 s (40 k-points) on 4 vCPUs (AMD EPYC).", "Our DFT code, HSE06 single point with band energies (20 atoms, 32 k-points, bands at 1 k-point): 3.0 min on 32 vCPUs (AMD EPYC).", "Our DFT code, r²SCAN DFPT Γ-point phonons, permittivity and Born charges with their ground state (20 atoms, 90 k-points, further k-points of its own for the field's response): 4.6 min on 16 vCPUs (Intel Xeon).", "pydefect, finite-size charge corrections, 20 runs: 2 to 4 s each on 4 vCPUs, summing to 54 s.", "Its runs, timed or not, include those on the perfect crystal, and the semilocal search for the defect's structures."]}}